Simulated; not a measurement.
{"formula": "Au4GaSnSb2", "space_group": "I4/mmm", "property": "relaxed structure and formation energy", "method": {"name": "r²SCAN", "program": "dft", "known_error": "On compounds other than oxides and halides in our tests, it missed measured formation enthalpies by 0.06 eV per atom and volumes by 1.6% on average. Its competing phases and elements may have used any of our builds. Put on one zero, their energies agreed within 0.13 meV per atom in nine of ten, but about one magnetic run in fifty ended in another state."}, "notes": ["A learned potential took the relaxation's first steps, and DFT finished it. No distortion of lower symmetry was looked for, except any that an order of spins or orbitals brings, so the crystal may be unstable against one.", "The values with spin–orbit coupling rest on a further run, with no atom moved. All the others leave it out.", "The hull is built from a list of measured and predicted phases of these elements, in the same method. Most of those were relaxed by a learned potential and then loosely by DFT, which in a few left the potential's cell as it was.", "In our tests the cohesive energies of 22 transition metals missed by 0.4 eV per atom on average, and a compound carries its elements' errors in proportion.", "The states at the Fermi level are averaged over about 0.1 eV.", "A label such as Au1 counts that element's sites, in the structure's order.", "Our list of phases has no other structure of this formula, so none was compared.", "r²SCAN puts grey tin, the reference for Sn, about 0.1 eV per atom too far below white tin, the metal (against the real difference in Mehl et al., arXiv:2010.07168). So a metal's formation energy can be about 0.1 eV too high for each Sn atom, as our fit to measured intermetallics also finds, with a wide scatter. That changes its energy above the hull only where elemental Sn is a competing phase."], "structure": {"cell": {"a": 5.618, "c": 11.299}, "sites": [["Au", "4c", 0, 0.5, 0], ["Au", "4e", 0, 0, 0.2373], ["Ga", "2a", 0, 0, 0], ["Sn", "2b", 0, 0, 0.5], ["Sb", "4d", 0, 0.5, 0.25]], "relaxed_in": "r²SCAN", "before_relaxation": {"source": "a calculated one from the Alexandria database", "space_group": "Fmmm", "cell": {"a": 7.759, "b": 8.453, "c": 11.25}, "sites": [["Au", "8e", 0.25, 0.25, 0], ["Au", "8i", 0, 0, 0.2384], ["Ga", "4a", 0, 0, 0], ["Sn", "4b", 0, 0, 0.5], ["Sb", "8f", 0.25, 0.25, 0.25]]}}, "values": {"formation_energy_eV_per_atom": -0.054, "energy_above_hull_meV_per_atom": 59, "cohesive_energy_eV_per_atom": 3.16, "band_gap_eV": 0.0, "states_at_fermi_level_per_eV_per_atom": 0.4, "unenhanced_sommerfeld_coefficient_mJ_per_K2_per_mol_of_atoms": 0.95, "density_g_per_cm3": 11.36, "volume_Å3_per_atom": 22.29, "magnetic_order": "none", "formation_energy_with_spin_orbit_eV_per_atom": -0.053, "band_gap_with_spin_orbit_eV": 0.0, "states_at_fermi_level_with_spin_orbit_per_eV_per_atom": 0.41, "dimensions_of_bonding": 3, "is_polar": false, "nearest_neighbours_Å": {"Au–Ga": 2.68, "Au–Sb": 2.81, "Au–Sn": 2.81}, "neighbours": {"Au1": "2 Ga at 2.81 Å, 2 Sn at 2.81 Å and 2 Sb at 2.82 Å", "Au2": "1 Ga at 2.68 Å, 4 Sb at 2.81 Å and 1 Sn at 2.97 Å", "Ga": "6 Au (2 at 2.68 and 4 at 2.81 Å) [octahedron]", "Sn": "6 Au (4 at 2.81 and 2 at 2.97 Å) [octahedron]", "Sb": "6 Au (4 at 2.81 and 2 at 2.82 Å) [octahedron]"}, "shortest_distances_of_other_pairs_Å": {"Au–Au": 3.88, "Ga–Sn": 3.97, "Sb–Sb": 3.97, "Ga–Sb": 3.98, "Sn–Sb": 3.98}, "lowest_mixture_of_other_formulas": [{"formula": "AuSb2", "space_group": "Pa-3", "share_of_atoms": 0.375, "formation_energy_eV_per_atom": -0.059, "structure_is_from": "the Materials Project"}, {"formula": "Au3Ga2", "space_group": "Pnma", "share_of_atoms": 0.312, "formation_energy_eV_per_atom": -0.187, "structure_is_from": "Alexandria"}, {"formula": "AuSn", "space_group": "P6_3/mmc", "share_of_atoms": 0.25, "formation_energy_eV_per_atom": -0.13, "structure_is_from": "the Materials Project"}, {"formula": "Au", "share_of_atoms": 0.062}], "energy_above_that_mixture_meV_per_atom": 59}, "notes_on_the_results": {"notes": ["The crystal's relaxation began in space group Fmmm with 8 atoms in the primitive cell, and ended within 0.03 Å of the higher symmetry of space group I4/mmm.", "The formation energy is relative to fcc Au, α-Ga, grey Sn and rhombohedral Sb.", "No lower state came from starting with parallel or opposed spins."]}, "run_times": {"relaxation_and_ground_state": ["The learned potential PET-MAD, first guess at the structure, which DFT may not use (8 atoms): 11 s on 4 vCPUs (AMD EPYC).", "r²SCAN single point, 7 runs (8 atoms): from 11 s (200 k-points, light settings) to 24 s (200 k-points, spin-polarised, light settings) on 4 vCPUs (AMD EPYC), summing to 2.0 min.", "r²SCAN single point, 4 runs (16 atoms, spin-polarised, light settings): from 10 s (100 k-points) to 16 s (5×5×5 k-mesh) on 16 vCPUs (AMD EPYC), summing to 55 s.", "r²SCAN relaxation, 3 runs (8 atoms): from 8 s (200 k-points, 3 steps) to 20 s (600 k-points, 6 steps) on 16 vCPUs (AMD EPYC), summing to 38 s.", "r²SCAN single point with band energies (8 atoms, 245 k-points, bands at 195 k-points): 12 s on 16 vCPUs (AMD EPYC).", "r²SCAN single point with density of states (8 atoms, 5×5×5 k-mesh, 10×10×10 k-mesh for the density of states): 13 s on 16 vCPUs (AMD EPYC).", "r²SCAN+SOC single point with density of states (8 atoms, 5×5×5 k-mesh, 10×10×10 k-mesh for the density of states): 28 s on 16 vCPUs (AMD EPYC).", "Together these used 48 vCPU-minutes."]}}